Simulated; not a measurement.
{"formula": "BaAm2S4", "space_group": "Pnma", "property": "relaxed structure and formation energy", "method": {"name": "r²SCAN+rVV10", "program": "dft", "known_error": "On compounds of Pa to Cm in our tests, with or without rVV10, it missed over 50 measured formation enthalpies by 0.07 to 0.08 eV per atom and 147 volumes by 2.2% on average."}, "notes": ["DFT took every step of the relaxation. No distortion of lower symmetry was looked for, except any that an order of spins or orbitals brings, so the crystal may be unstable against one.", "The values with spin–orbit coupling rest on a further run, with no atom moved and the spins started along c. All the others leave it out. With Pa to Cm we haven't tested the coupling's effect on the formation energy against measurement, and it can differ much between functionals and between programs.", "The hull is built from a list of measured and predicted phases of these elements, in the same method. Most of those were relaxed by a learned potential and then loosely by DFT, which in a few left the potential's cell as it was.", "In our tests the cohesive energies of Th to Cm missed by up to 1 eV per atom.", "The density takes Am's mass number as 243.", "The states at the Fermi level are averaged over about 0.1 eV.", "A label such as Am1 counts that element's sites, in the structure's order.", "Nearly all the compounds of Am from which the hull is built are copies of like elements' compounds, so a missing competing phase is likelier than usual.", "A partly filled 5f shell has several states in r²SCAN, and a calculation can end in one that is up to 0.1 eV per atom above the lowest, with another gap and another ranking of the magnetic orders. In our tests against measurement, r²SCAN bound trivalent americium too weakly, by about 0.8 eV for each Am atom, and tetravalent by 0.4. So it can make americium divalent where it really isn't.", "The moments on americium are the spins alone, without the orbital moment. In trivalent americium, the usual kind, the orbital moment cancels the spin, so americium may really have no moment.", "Americium has no stable isotope, so this crystal is radioactive.", "r²SCAN puts the filled 5f levels of americium too high and the empty ones too low, which can close a gap, and then makes its magnetic order unreliable.", "r²SCAN+rVV10 can give a metal moments that are too large, or that the real one lacks, and can choose the wrong order."], "values": {"formation_energy_eV_per_atom": -2.17, "energy_above_hull_meV_per_atom": 1, "cohesive_energy_eV_per_atom": 5.0, "band_gap_eV": 0.0, "states_at_fermi_level_per_eV_per_atom": 0.51, "unenhanced_sommerfeld_coefficient_mJ_per_K2_per_mol_of_atoms": 1.2, "density_g_per_cm3": 6.79, "volume_Å3_per_atom": 26.26, "magnetic_order": "ferromagnetic", "kind_of_order_is_decided_in_this_method": true, "net_moment_μB_per_formula_unit": 12.0, "formation_energy_with_spin_orbit_eV_per_atom": -2.206, "band_gap_with_spin_orbit_eV": 0.0, "states_at_fermi_level_with_spin_orbit_per_eV_per_atom": 0.62, "dimensions_of_bonding": 3, "is_polar": false, "nearest_neighbours_Å": {"Am–S": 2.74, "Ba–S": 3.19}, "neighbours": {"Ba": "8 S at 3.19 to 3.40 Å", "Am1 and Am2": "6 S at 2.74 to 2.83 Å [AmS₆ octahedron, angles 81 to 112°]", "S1, S2 and S3": "3 Am at 2.74 to 2.83 Å and 2 Ba at 3.19 to 3.25 Å", "S4": "3 Am (2 at 2.77 and 1 at 2.80 Å) and 2 Ba at 3.27 and 3.40 Å"}, "lowest_mixture_of_other_formulas": [{"formula": "Am3S4", "space_group": "I-43d", "share_of_atoms": 0.667, "formation_energy_eV_per_atom": -2.194, "structure_is_by_analogy": true}, {"formula": "BaS", "space_group": "Fm-3m", "share_of_atoms": 0.238, "formation_energy_eV_per_atom": -2.448, "structure_is_from": "the Materials Project"}, {"formula": "BaS3", "space_group": "P-42_1m", "share_of_atoms": 0.095, "formation_energy_eV_per_atom": -1.321, "structure_is_from": "the Materials Project"}], "energy_above_that_mixture_meV_per_atom": 1}, "structure": {"cell": {"a": 12.04, "b": 4.145, "c": 14.733}, "sites": [["Ba", "4c", 0.2485, 0.25, 0.1584], ["Am", "4c", 0.079, 0.25, 0.3924], ["Am", "4c", 0.0755, 0.25, 0.8958], ["S", "4c", 0.0748, 0.25, 0.5795], ["S", "4c", 0.2858, 0.25, 0.824], ["S", "4c", 0.3693, 0.25, 0.5189], ["S", "4c", 0.4869, 0.25, 0.2822]], "relaxed_in": "r²SCAN+rVV10", "before_relaxation": {"source": "a guess, made by putting other elements into another crystal's structure, with its cell estimated from like compounds, by learned potentials and a fit to DFT's volumes", "space_group": "Pnma", "cell": {"a": 12.343, "b": 4.13, "c": 14.757}, "sites": [["Ba", "4c", 0.246, 0.25, 0.1593], ["Am", "4c", 0.0749, 0.25, 0.3923], ["Am", "4c", 0.0759, 0.25, 0.8961], ["S", "4c", 0.0776, 0.25, 0.5792], ["S", "4c", 0.289, 0.25, 0.8295], ["S", "4c", 0.3712, 0.25, 0.5212], ["S", "4c", 0.4828, 0.25, 0.2825]]}}, "notes_on_the_results": {"notes": ["Through its 8 S, Ba shares faces with 2 Ba and 2 Am, edges with 5 Am, and corners with 2 Ba and 8 Am. Through its 6 S, Am1 shares faces with 2 Ba, edges with 4 Am, and corners with 6 Ba and 4 Am (Am–S–Am 113 to 132°). Through its 6 S, Am2 shares edges with 5 Ba and 4 Am, and corners with 2 Ba and 4 Am (Am–S–Am 113 to 132°).", "The formation energy is relative to bcc Ba, double hcp Am (antiferromagnetic in r²SCAN+rVV10, unlike the real metal) and orthorhombic S₈.", "Another structure of this formula, one built by analogy in space group I-42d, lies 53 meV per atom above the crystal.", "The relaxed crystal is itself among the listed phases, one built by analogy with a form of BaSm₂S₄."]}, "run_times": {"relaxation_and_ground_state": ["r²SCAN+rVV10 single point, 25 runs (spin-polarised): from 53 s (28 atoms, 72 k-points, light settings) to 79 min (56 atoms, 66 k-points) on 16 vCPUs, summing to 3.8 h.", "r²SCAN+rVV10 relaxation, 2 runs (spin-polarised): 12 min (28 atoms, 60 k-points, 7 steps) and 74 min (56 atoms, 66 k-points, 5 steps) on 16 vCPUs (Intel Xeon).", "r²SCAN+rVV10 single point with band energies, 2 runs (28 atoms, 132 k-points, spin-polarised): 2.1 min (bands at 4 k-points) and 5.8 min (bands at 84 k-points) on 16 vCPUs.", "r²SCAN+rVV10 single point with density of states (28 atoms, 24 k-points, 192-point k-mesh for the density of states, spin-polarised): 3.0 min on 16 vCPUs (Intel Xeon).", "r²SCAN+rVV10+SOC single point with density of states (28 atoms, 24 k-points, 192-point k-mesh for the density of states): 40 min on 16 vCPUs (Intel Xeon).", "Together these used 97 vCPU-hours."]}}